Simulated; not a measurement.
{"formula": "Zn3Sn2O7", "space_group": "Cmc2_1", "property": "infrared spectrum", "method": {"name": "r²SCAN, from the harmonic vibrations at Γ and the Born charges", "program": "dft", "known_error": "In our tests of r²SCAN on 200 measured infrared and Raman lines of 41 crystals, half of the frequencies were within 1.6% and nine in ten within 7%, soft ones worst, but no intensity was compared with a measurement."}, "notes": ["By symmetry, the optical modes are 17A2, seen in Raman spectra alone; and 18A1 + 16B1 + 18B2, seen in both Raman and infrared spectra.", "Only a few kinds of bond are examined in naming a mode's motion, so it may also stretch others.", "The lines are at their harmonic, transverse frequencies. Stability away from Γ wasn't calculated. Intensities are areas, averaged over directions and for a mole of the formula as it's written. A relative one has the largest as 100, and is null where symmetry forbids the line. Brackets give the direction of the field that is absorbed. Only the main shares of the kinetic energy are given.", "The values leave out spin–orbit coupling.", "The remaining notes are on the crystal's structure and ground state.", "The gap of an oxide of Zn, Cd, In or tetravalent Sn in r²SCAN is often half the real one."], "caution": "Some of these results are doubtful; see the notes after them.", "structure": {"cell": {"a": 18.785, "b": 5.327, "c": 5.312}, "sites": [["Zn", "4a", 0, 0.2465, 0], ["Zn", "8b", 0.2045, 0.2764, 0.0667], ["Sn", "8b", 0.1038, 0.2473, 0.5294], ["O", "4a", 0, 0.1204, 0.6242], ["O", "8b", 0.0745, 0.4185, 0.2014], ["O", "8b", 0.1358, 0.0826, 0.8558], ["O", "8b", 0.2056, 0.3692, 0.4386]], "relaxed_in": "r²SCAN", "starting_structure": "a calculated one from the Alexandria database"}, "values": {"infrared_active_lines": 52, "strongest_line_cm-1": 429, "its_intensity_km_per_mol": 1613, "total_intensity_km_per_mol": 7815, "highest_polar_longitudinal_frequency_cm-1": 710, "lines": [{"frequency_cm-1": 27, "symmetry": "B1 (∥ a)", "relative_intensity": 16, "raman_active": true, "kinetic_energy": "O 55%, Sn 29%, Zn 16%"}, {"frequency_cm-1": 86, "symmetry": "A1 (∥ c)", "relative_intensity": 5, "raman_active": true, "kinetic_energy": "Zn 59%, O 22%, Sn 20%"}, {"frequency_cm-1": 96, "symmetry": "A2", "relative_intensity": null, "raman_active": true, "kinetic_energy": "Sn 49%, O 27%, Zn 24%"}, {"frequency_cm-1": 107, "symmetry": "A2", "relative_intensity": null, "raman_active": true, "kinetic_energy": "Zn 62%, O 19%, Sn 18%"}, {"frequency_cm-1": 116, "symmetry": "A1 (∥ c)", "relative_intensity": 0, "raman_active": true, "kinetic_energy": "Zn 90%"}, {"frequency_cm-1": 121, "symmetry": "B1 (∥ a)", "relative_intensity": 7, "raman_active": true, "kinetic_energy": "Zn 53%, Sn 30%, O 16%"}, {"frequency_cm-1": 124, "symmetry": "B2 (∥ b)", "relative_intensity": 2, "raman_active": true, "kinetic_energy": "Zn 81%"}, {"frequency_cm-1": 133, "symmetry": "B2 (∥ b)", "relative_intensity": 1, "raman_active": true, "kinetic_energy": "Zn 77%"}, {"frequency_cm-1": 135, "symmetry": "A2", "relative_intensity": null, "raman_active": true, "kinetic_energy": "Zn 48%, Sn 46%"}, {"frequency_cm-1": 145, "symmetry": "B2 (∥ b)", "relative_intensity": 2, "raman_active": true, "kinetic_energy": "Zn 64%, Sn 24%"}, {"frequency_cm-1": 147, "symmetry": "A2", "relative_intensity": null, "raman_active": true, "kinetic_energy": "Zn 84%"}, {"frequency_cm-1": 148, "symmetry": "A1 (∥ c)", "relative_intensity": 0, "raman_active": true, "kinetic_energy": "Zn 68%, O 17%, Sn 15%"}, {"frequency_cm-1": 163, "symmetry": "A2", "relative_intensity": null, "raman_active": true, "kinetic_energy": "Zn 63%, O 26%"}, {"frequency_cm-1": 164, "symmetry": "B1 (∥ a)", "relative_intensity": 2, "raman_active": true, "kinetic_energy": "Zn 77%"}, {"frequency_cm-1": 165, "symmetry": "A1 (∥ c)", "relative_intensity": 2, "raman_active": true, "kinetic_energy": "Zn 60%, Sn 25%, O 15%"}, {"frequency_cm-1": 170, "symmetry": "B2 (∥ b)", "relative_intensity": 5, "raman_active": true, "kinetic_energy": "Zn 56%, Sn 26%, O 18%"}, {"frequency_cm-1": 175, "symmetry": "B1 (∥ a)", "relative_intensity": 2, "raman_active": true, "kinetic_energy": "Zn 61%, Sn 33%"}, {"frequency_cm-1": 179, "symmetry": "A2", "relative_intensity": null, "raman_active": true, "kinetic_energy": "O 42%, Sn 41%, Zn 17%"}, {"frequency_cm-1": 187, "symmetry": "A1 (∥ c)", "relative_intensity": 0, "raman_active": true, "kinetic_energy": "Sn 54%, Zn 31%"}, {"frequency_cm-1": 193, "symmetry": "B1 (∥ a)", "relative_intensity": 12, "raman_active": true, "kinetic_energy": "Zn 51%, Sn 31%, O 18%"}, {"frequency_cm-1": 194, "symmetry": "A1 (∥ c)", "relative_intensity": 0, "raman_active": true, "kinetic_energy": "Zn 77%, Sn 15%"}, {"frequency_cm-1": 204, "symmetry": "B2 (∥ b)", "relative_intensity": 0, "raman_active": true, "kinetic_energy": "Zn 76%, Sn 19%"}, {"frequency_cm-1": 211, "symmetry": "B2 (∥ b)", "relative_intensity": 15, "raman_active": true, "kinetic_energy": "O 50%, Sn 42%"}, {"frequency_cm-1": 219, "symmetry": "A2", "relative_intensity": null, "raman_active": true, "kinetic_energy": "Zn 52%, Sn 27%, O 21%"}, {"frequency_cm-1": 230, "symmetry": "B2 (∥ b)", "relative_intensity": 3, "raman_active": true, "kinetic_energy": "Sn 45%, Zn 40%"}, {"frequency_cm-1": 243, "symmetry": "B1 (∥ a)", "relative_intensity": 0, "raman_active": true, "kinetic_energy": "O 37%, Sn 35%, Zn 27%"}, {"frequency_cm-1": 250, "symmetry": "A1 (∥ c)", "relative_intensity": 0, "raman_active": true, "kinetic_energy": "O 72%, Sn 25%"}, {"frequency_cm-1": 262, "symmetry": "B1 (∥ a)", "relative_intensity": 3, "raman_active": true, "kinetic_energy": "O 55%, Sn 24%, Zn 21%"}, {"frequency_cm-1": 266, "symmetry": "A2", "relative_intensity": null, "raman_active": true, "kinetic_energy": "Sn 79%, Zn 16%"}, {"frequency_cm-1": 283, "symmetry": "A1 (∥ c)", "relative_intensity": 3, "raman_active": true, "kinetic_energy": "O 54%, Sn 29%, Zn 17%"}, {"frequency_cm-1": 283, "symmetry": "A2", "relative_intensity": null, "raman_active": true, "kinetic_energy": "O 77%, Zn 20%"}, {"frequency_cm-1": 286, "symmetry": "B1 (∥ a)", "relative_intensity": 0, "raman_active": true, "kinetic_energy": "Zn 37%, Sn 36%, O 27%"}, {"frequency_cm-1": 289, "symmetry": "A1 (∥ c)", "relative_intensity": 6, "raman_active": true, "kinetic_energy": "O 43%, Zn 32%, Sn 25%"}, {"frequency_cm-1": 299, "symmetry": "B2 (∥ b)", "relative_intensity": 3, "raman_active": true, "kinetic_energy": "Sn 46%, Zn 33%, O 21%"}, {"frequency_cm-1": 303, "symmetry": "B2 (∥ b)", "relative_intensity": 8, "raman_active": true, "kinetic_energy": "O 83%"}, {"frequency_cm-1": 304, "symmetry": "A1 (∥ c)", "relative_intensity": 23, "raman_active": true, "kinetic_energy": "O 80%, Sn 17%", "motion": "stretches Zn–O"}, {"frequency_cm-1": 347, "symmetry": "A1 (∥ c)", "relative_intensity": 66, "raman_active": true, "kinetic_energy": "O 82%", "motion": "stretches Zn–O"}, {"frequency_cm-1": 380, "symmetry": "B1 (∥ a)", "relative_intensity": 0, "raman_active": true, "kinetic_energy": "O 93%", "motion": "stretches Zn–O"}, {"frequency_cm-1": 386, "symmetry": "B2 (∥ b)", "relative_intensity": 0, "raman_active": true, "kinetic_energy": "O 95%"}, {"frequency_cm-1": 405, "symmetry": "B2 (∥ b)", "relative_intensity": 75, "raman_active": true, "kinetic_energy": "O 86%", "motion": "stretches Zn–O"}, {"frequency_cm-1": 421, "symmetry": "A2", "relative_intensity": null, "raman_active": true, "kinetic_energy": "O 95%", "motion": "stretches Zn–O and Sn–O"}, {"frequency_cm-1": 429, "symmetry": "B1 (∥ a)", "relative_intensity": 100, "raman_active": true, "kinetic_energy": "O 83%", "motion": "stretches Zn–O and Sn–O"}, {"frequency_cm-1": 436, "symmetry": "A1 (∥ c)", "relative_intensity": 2, "raman_active": true, "kinetic_energy": "O 96%", "motion": "stretches Zn–O and Sn–O"}, {"frequency_cm-1": 440, "symmetry": "A1 (∥ c)", "relative_intensity": 0, "raman_active": true, "kinetic_energy": "O 95%", "motion": "stretches Zn–O"}, {"frequency_cm-1": 446, "symmetry": "A2", "relative_intensity": null, "raman_active": true, "kinetic_energy": "O 90%", "motion": "stretches Zn–O and Sn–O"}, {"frequency_cm-1": 448, "symmetry": "B1 (∥ a)", "relative_intensity": 0, "raman_active": true, "kinetic_energy": "O 96%", "motion": "stretches Zn–O"}, {"frequency_cm-1": 457, "symmetry": "B2 (∥ b)", "relative_intensity": 12, "raman_active": true, "kinetic_energy": "O 94%", "motion": "stretches Zn–O"}, {"frequency_cm-1": 470, "symmetry": "A1 (∥ c)", "relative_intensity": 4, "raman_active": true, "kinetic_energy": "O 95%", "motion": "stretches Zn–O"}, {"frequency_cm-1": 484, "symmetry": "B2 (∥ b)", "relative_intensity": 6, "raman_active": true, "kinetic_energy": "O 95%", "motion": "stretches Zn–O"}, {"frequency_cm-1": 486, "symmetry": "A2", "relative_intensity": null, "raman_active": true, "kinetic_energy": "O 98%", "motion": "stretches Sn–O"}, {"frequency_cm-1": 489, "symmetry": "B1 (∥ a)", "relative_intensity": 5, "raman_active": true, "kinetic_energy": "O 97%", "motion": "stretches Sn–O and Zn–O"}, {"frequency_cm-1": 499, "symmetry": "A2", "relative_intensity": null, "raman_active": true, "kinetic_energy": "O 96%", "motion": "stretches Zn–O"}, {"frequency_cm-1": 501, "symmetry": "B2 (∥ b)", "relative_intensity": 5, "raman_active": true, "kinetic_energy": "O 96%", "motion": "stretches Zn–O"}, {"frequency_cm-1": 520, "symmetry": "B1 (∥ a)", "relative_intensity": 0, "raman_active": true, "kinetic_energy": "O 99%", "motion": "stretches Sn–O"}, {"frequency_cm-1": 530, "symmetry": "A1 (∥ c)", "relative_intensity": 0, "raman_active": true, "kinetic_energy": "O 100%", "motion": "stretches Sn–O"}, {"frequency_cm-1": 532, "symmetry": "A2", "relative_intensity": null, "raman_active": true, "kinetic_energy": "O 96%", "motion": "stretches Sn–O"}, {"frequency_cm-1": 552, "symmetry": "A2", "relative_intensity": null, "raman_active": true, "kinetic_energy": "O 98%", "motion": "stretches Zn–O"}, {"frequency_cm-1": 556, "symmetry": "B2 (∥ b)", "relative_intensity": 6, "raman_active": true, "kinetic_energy": "O 97%", "motion": "stretches Zn–O and Sn–O"}, {"frequency_cm-1": 561, "symmetry": "B2 (∥ b)", "relative_intensity": 0, "raman_active": true, "kinetic_energy": "O 98%", "motion": "stretches Zn–O and Sn–O"}, {"frequency_cm-1": 575, "symmetry": "B1 (∥ a)", "relative_intensity": 9, "raman_active": true, "kinetic_energy": "O 97%", "motion": "stretches Sn–O"}, {"frequency_cm-1": 578, "symmetry": "A1 (∥ c)", "relative_intensity": 10, "raman_active": true, "kinetic_energy": "O 93%", "motion": "stretches Zn–O"}, {"frequency_cm-1": 611, "symmetry": "A1 (∥ c)", "relative_intensity": 18, "raman_active": true, "kinetic_energy": "O 93%", "motion": "stretches Sn–O"}, {"frequency_cm-1": 612, "symmetry": "B1 (∥ a)", "relative_intensity": 0, "raman_active": true, "kinetic_energy": "O 94%", "motion": "stretches Sn–O"}, {"frequency_cm-1": 618, "symmetry": "A1 (∥ c)", "relative_intensity": 22, "raman_active": true, "kinetic_energy": "O 94%", "motion": "stretches Sn–O"}, {"frequency_cm-1": 624, "symmetry": "B1 (∥ a)", "relative_intensity": 0, "raman_active": true, "kinetic_energy": "O 94%", "motion": "stretches Sn–O"}, {"frequency_cm-1": 653, "symmetry": "A2", "relative_intensity": null, "raman_active": true, "kinetic_energy": "O 95%", "motion": "stretches Sn–O"}, {"frequency_cm-1": 666, "symmetry": "B2 (∥ b)", "relative_intensity": 17, "raman_active": true, "kinetic_energy": "O 95%", "motion": "stretches Sn–O"}, {"frequency_cm-1": 690, "symmetry": "A2", "relative_intensity": null, "raman_active": true, "kinetic_energy": "O 99%", "motion": "stretches Sn–O"}, {"frequency_cm-1": 691, "symmetry": "B2 (∥ b)", "relative_intensity": 0, "raman_active": true, "kinetic_energy": "O 100%", "motion": "stretches Sn–O"}]}, "ground_state": {"method": "r²SCAN", "program": "dft", "energy_above_hull_meV_per_atom": 55, "magnetic_order": "none"}, "notes_on_the_results": {"notes": ["The Born charges, as means over directions and each element's atoms, are 2.30 for Zn, 4.17 for Sn and −2.18 for O. A line's dipole needn't follow from the mean Born charges, since their principal values run from −2.73 to −1.69 for O.", "The polar mode at 27 cm⁻¹ is so soft that a small error in the forces would move it far."]}, "run_times": {"this_property": ["r²SCAN DFPT Γ-point phonons, permittivity and Born charges with their ground state (24 atoms, 75 k-points, further k-points of its own for the field's response): 19 min on 4 vCPUs (Intel Xeon Platinum 8124M).", "r²SCAN DFPT Γ-point phonons with their ground state (24 atoms, 224 k-points): 4.6 min on 16 vCPUs (Intel Xeon 6975P-C).", "Together these used 2.5 vCPU-hours."]}}